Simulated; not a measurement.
{"material": "amorphous SiO₂/largely crystalline HfO₂ with an oxide layer of 75% Be and 25% Ce", "family": "dipole layers between amorphous silica and largely crystalline hafnia", "design": {"dopant": "Be", "codopant": "Ce", "share": 25}, "added_cations_1e14_per_cm2": {"Be": 5.44, "Ce": 1.81}, "method": "Learned potentials made this structure. NEP89 quenched the two films, and PET-MAD relaxed them, and then, with every mass set to 25 u, melted the middle of the stack at 5000 K, held it at 3200 K for 4.5 ps, cooled it to 1400 K in 9 ps and then to 100 K, and relaxed it. r²SCAN at 500 eV (PAW, Γ point, dipole correction) then relaxed it for up to 12 steps, towards 0.12 eV/Å. Atoms tagged 0 stayed where the potentials put them, and those tagged 2 moved as one body. The undoped stacks' and crystalline oxides' values were calculated beforehand in the DFT code, with the same PAW files. A threshold shift is the vacuum step of a blank, which is the same stack with a layer of HfO₂, less this stack's.", "check_against_measurements": "This method missed its check: for six elements, differences between mean shifts were 0.32 V off, where 0.25 was allowed and predicting no change gives 0.44. That supports a large change's direction, and not its size. The other quantities are unchecked. No measured shift was compared for Be. No measured shift was compared for Ce.", "limits": "There is no silicon channel, gate metal or fixed charge, and the layer was put at the interface by hand. The potentials have no explicit long-range electrostatics. PET-MAD's energies favour large dipoles more than r²SCAN's do, so it probably exaggerates differences between layers. The slab's free faces can set its gap. The melt's height is fixed by an assumed volume for each oxide, which the added thickness mostly repeats.", "note": "This is one small glass. Its step scatters from glass to glass by 0.6 to 1.2 V, depending on the layer, so only the mean of many is a prediction. A state's shares are as the DFT code divides it among the atoms, and another division would give other shares.", "zero_of_the_shifts": "The blank only adds HfO₂ to HfO₂, which should shift nothing, yet its vacuum step lies 0.26 ± 0.05 V from that of the stack with no layer, for an unknown cause. So the zero of these shifts is unsure by about that much, and those from the blank were mostly more negative than the measured ones. This layer's mean shift is negative from the blank and positive from the stack with no layer, so the calculation doesn't show which way it moves a threshold.", "threshold_shift_of_all_cells_V": {"mean": -0.1, "standard_error": 0.067, "cells": 124, "mean_from_the_stack_with_no_layer": 0.153}, "r2SCAN": {"vacuum_step_hafnia_less_silica_eV": -1.239, "slab_gap_eV": 1.308, "highest_filled_state_shares": {"Si": 0.0, "O": 0.94, "Hf": 0.06, "Be": 0.0, "Ce": 0.0}, "lowest_empty_state_shares": {"Si": 0.0, "O": 0.05, "Hf": 0.0, "Be": 0.0, "Ce": 0.95}, "threshold_shift_V": 0.079, "largest_force_left_eV_per_angstrom": 0.098, "dopants": {"Be": {"effective_coordination_number": 3.41, "oxygen_bond_angstrom": 1.6, "share_of_its_oxygens_on_Si": 0.3, "share_of_its_oxygens_on_Hf": 0.85}, "Ce": {"effective_coordination_number": 5.92, "oxygen_bond_angstrom": 2.277, "share_of_its_oxygens_on_Si": 0.45, "share_of_its_oxygens_on_Hf": 0.64}}, "Si_O_Si_bridges": 41, "oxygens_on_one_Si": 14, "O_O_bonds": 0}, "structure_from_the_learned_potentials": {"cell_angstrom": [10.5, 10.5, 29.0], "elements": "Si Si O O Si O Si O Si Si O O O O O O Si O O Si O O Si O O O O O Si O O O O Si O O Si Si O O Si O Si Si O O Si Si O O O O O O Si O O O O O O O Si O O Si O Si Si O O Si O O O O O O Hf O Hf O O O Hf O O O O O O O Hf O O Hf O O O Hf O Hf Hf Hf Hf O Hf O Hf Hf O Hf O O O O O Hf O O Hf Hf O O Hf Hf O O O O O O O O O Hf Hf O O O Hf O Hf Hf Be Be O O O Be Ce O O Ce O Be O Be Be O O O", "tags": "010100001110000111011110010011111110011000011100010101100011100111101110222111122111211111221222111121221221211221212112212121111211122211211112111111111111111111", "positions_angstrom": [[4.026, 0.804, 6.459], [7.834, 2.672, 16.341], [7.85, 9.579, 5.613], [7.199, 5.348, 10.259], [6.425, 9.243, 6.371], [7.815, 1.216, 8.827], [9.622, 6.257, 6.288], [5.628, 2.714, 9.106], [5.513, 8.36, 11.647], [2.288, 2.114, 13.672], [0.349, 4.728, 16.836], [0.784, 2.546, 5.768], [5.471, 4.987, 5.82], [0.204, 5.222, 5.588], [9.85, 6.064, 7.907], [4.966, 7.267, 12.759], [6.905, 2.033, 9.883], [1.975, 10.058, 9.974], [6.724, 6.075, 7.88], [6.963, 6.662, 9.38], [9.896, 4.645, 9.92], [3.809, 4.584, 10.409], [8.499, 4.496, 10.734], [9.876, 7.841, 5.941], [8.093, 5.905, 5.779], [4.398, 9.583, 11.588], [2.8, 4.302, 5.708], [1.184, 4.244, 7.781], [8.621, 6.405, 13.002], [6.487, 0.959, 11.009], [1.635, 5.824, 9.659], [2.815, 2.232, 9.296], [7.218, 6.714, 13.855], [4.039, 3.385, 9.243], [5.902, 7.609, 10.238], [3.598, 0.368, 7.993], [8.024, 10.09, 8.737], [2.834, 5.89, 10.718], [5.84, 9.395, 16.28], [4.524, 2.376, 6.303], [1.084, 0.961, 6.072], [5.212, 10.276, 5.987], [9.383, 9.387, 6.183], [9.206, 8.224, 10.478], [8.646, 4.946, 12.288], [1.694, 3.53, 13.316], [1.238, 4.073, 6.169], [2.177, 0.593, 8.781], [4.113, 4.438, 7.96], [5.639, 0.75, 13.333], [6.049, 7.687, 5.972], [3.03, 7.545, 10.475], [2.629, 0.649, 5.591], [8.37, 7.447, 9.33], [6.946, 0.305, 12.432], [6.734, 9.429, 7.973], [9.28, 9.691, 7.788], [1.032, 0.646, 7.659], [7.95, 2.999, 10.639], [8.547, 9.704, 10.243], [2.429, 5.859, 12.279], [10.432, 10.447, 5.49], [4.257, 4.004, 6.403], [6.772, 9.165, 12.32], [9.058, 2.324, 15.391], [1.793, 8.627, 10.781], [0.304, 8.163, 10.247], [0.467, 5.274, 8.801], [4.194, 0.19, 12.794], [8.834, 7.562, 11.889], [3.133, 1.355, 12.455], [6.55, 6.152, 6.286], [5.446, 9.712, 22.698], [7.911, 8.293, 21.356], [2.896, 9.836, 22.811], [3.439, 2.267, 14.857], [6.997, 2.723, 19.685], [0.276, 1.085, 20.82], [10.325, 4.354, 18.662], [10.419, 9.864, 22.854], [9.747, 1.289, 22.502], [3.899, 9.52, 18.226], [0.106, 8.11, 20.805], [6.586, 3.175, 15.508], [9.514, 4.627, 22.369], [1.713, 8.741, 12.39], [6.559, 10.146, 19.028], [6.142, 7.029, 16.803], [10.243, 0.225, 16.65], [0.215, 4.713, 20.73], [3.007, 6.494, 22.739], [7.936, 4.441, 21.185], [5.613, 1.652, 18.878], [0.511, 2.952, 22.648], [8.38, 6.319, 22.829], [6.667, 9.898, 21.128], [1.261, 6.677, 19.038], [9.27, 10.103, 19.114], [5.262, 5.043, 20.663], [5.545, 8.321, 18.329], [5.475, 1.237, 20.893], [9.873, 8.115, 18.857], [4.15, 8.176, 22.25], [1.84, 2.948, 21.122], [9.724, 0.687, 14.578], [2.663, 8.203, 20.836], [1.552, 9.899, 21.205], [9.89, 6.44, 13.955], [4.202, 0.989, 22.502], [0.422, 0.934, 18.439], [3.203, 4.041, 17.229], [9.573, 7.968, 22.406], [0.32, 6.379, 22.71], [4.911, 1.748, 16.969], [2.741, 4.741, 20.895], [3.984, 2.803, 19.257], [5.728, 1.68, 23.51], [4.191, 4.837, 18.846], [7.591, 1.462, 17.509], [8.598, 2.899, 23.21], [6.876, 6.268, 21.312], [7.404, 5.736, 17.7], [7.986, 0.809, 21.78], [1.45, 3.06, 19.061], [4.27, 4.876, 22.404], [7.312, 8.169, 15.579], [3.665, 9.83, 14.079], [5.269, 8.428, 20.533], [0.225, 8.043, 17.0], [3.427, 2.953, 22.573], [2.693, 8.401, 16.074], [6.758, 6.817, 19.293], [8.529, 6.508, 16.192], [5.499, 6.705, 22.686], [2.68, 1.085, 20.981], [1.634, 6.403, 21.141], [4.655, 3.693, 15.786], [8.276, 8.852, 17.391], [5.959, 4.232, 23.19], [9.62, 2.462, 18.909], [0.061, 6.318, 15.792], [1.24, 9.562, 19.053], [2.4, 8.118, 18.034], [6.788, 2.746, 22.271], [2.72, 2.695, 18.093], [5.686, 6.194, 13.705], [4.841, 5.274, 14.575], [8.352, 0.686, 13.086], [2.219, 1.281, 17.497], [9.662, 9.276, 16.466], [3.795, 0.142, 16.198], [1.087, 1.088, 14.107], [9.172, 6.144, 18.821], [2.869, 7.686, 13.874], [9.02, 9.252, 15.011], [8.121, 2.571, 18.677], [1.802, 5.982, 14.71], [1.89, 4.988, 13.44], [7.978, 10.27, 18.206], [3.962, 6.884, 18.473], [5.706, 4.529, 17.665], [8.282, 3.852, 17.48]]}, "structure_after_r2SCAN": {"cell_angstrom": [10.5, 10.5, 29.0], "elements": "Si Si O O Si O Si O Si Si O O O O O O Si O O Si O O Si O O O O O Si O O O O Si O O Si Si O O Si O Si Si O O Si Si O O O O O O Si O O O O O O O Si O O Si O Si Si O O Si O O O O O O Hf O Hf O O O Hf O O O O O O O Hf O O Hf O O O Hf O Hf Hf Hf Hf O Hf O Hf Hf O Hf O O O O O Hf O O Hf Hf O O Hf Hf O O O O O O O O O Hf Hf O O O Hf O Hf Hf Be Be O O O Be Ce O O Ce O Be O Be Be O O O", "tags": "010100001110000111011110010011111110011000011100010101100011100111101110222111122111211111221222111121221221211221212112212121111211122211211112111111111111111111", "positions_angstrom": [[4.026, 0.804, 6.459], [7.954, 2.533, 16.227], [7.85, 9.579, 5.613], [7.235, 5.332, 10.255], [6.425, 9.243, 6.371], [7.815, 1.216, 8.827], [9.622, 6.257, 6.288], [5.628, 2.714, 9.106], [5.578, 8.312, 11.624], [2.396, 2.063, 13.592], [0.447, 4.553, 16.72], [0.784, 2.546, 5.768], [5.471, 4.987, 5.82], [0.204, 5.222, 5.588], [9.85, 6.064, 7.907], [5.043, 7.213, 12.733], [6.897, 2.017, 9.882], [1.997, 10.061, 9.976], [6.724, 6.075, 7.88], [6.992, 6.638, 9.369], [9.906, 4.605, 9.895], [3.835, 4.583, 10.392], [8.52, 4.453, 10.715], [9.876, 7.841, 5.941], [8.093, 5.905, 5.779], [4.463, 9.524, 11.539], [2.8, 4.302, 5.708], [1.184, 4.244, 7.781], [8.729, 6.34, 12.951], [6.497, 0.922, 11.0], [1.628, 5.808, 9.68], [2.811, 2.235, 9.288], [7.318, 6.647, 13.79], [4.043, 3.376, 9.234], [5.922, 7.573, 10.21], [3.598, 0.368, 7.993], [8.024, 10.09, 8.737], [2.863, 5.883, 10.687], [5.953, 9.287, 16.144], [4.524, 2.376, 6.303], [1.084, 0.961, 6.072], [5.212, 10.276, 5.987], [9.383, 9.387, 6.183], [9.232, 8.208, 10.439], [8.694, 4.874, 12.269], [1.83, 3.498, 13.263], [1.238, 4.073, 6.169], [2.177, 0.593, 8.781], [4.113, 4.438, 7.96], [5.701, 0.663, 13.324], [6.049, 7.687, 5.972], [3.041, 7.539, 10.441], [2.629, 0.649, 5.591], [8.385, 7.437, 9.304], [7.007, 0.252, 12.402], [6.734, 9.429, 7.973], [9.28, 9.691, 7.788], [1.032, 0.646, 7.659], [7.946, 2.969, 10.64], [8.557, 9.687, 10.237], [2.502, 5.85, 12.257], [10.432, 10.447, 5.49], [4.257, 4.004, 6.403], [6.843, 9.108, 12.289], [9.198, 2.205, 15.295], [1.796, 8.614, 10.737], [0.323, 8.163, 10.168], [0.467, 5.274, 8.801], [4.265, 0.147, 12.724], [8.921, 7.505, 11.845], [3.242, 1.334, 12.356], [6.55, 6.152, 6.286], [5.57, 9.548, 22.588], [8.036, 8.128, 21.246], [3.02, 9.671, 22.702], [3.542, 2.16, 14.783], [7.117, 2.577, 19.555], [0.403, 0.931, 20.71], [10.441, 4.199, 18.55], [10.543, 9.699, 22.744], [9.872, 1.125, 22.392], [4.026, 9.37, 18.133], [0.224, 7.935, 20.694], [6.714, 3.044, 15.389], [9.639, 4.462, 22.259], [1.696, 8.716, 12.347], [6.696, 9.989, 18.914], [6.277, 6.923, 16.705], [10.38, 0.086, 16.532], [0.335, 4.563, 20.62], [3.131, 6.329, 22.629], [8.06, 4.276, 21.075], [5.735, 1.5, 18.782], [0.635, 2.788, 22.538], [8.505, 6.154, 22.719], [6.791, 9.733, 21.018], [1.38, 6.539, 18.913], [9.401, 9.959, 19.014], [5.389, 4.876, 20.551], [5.665, 8.165, 18.242], [5.6, 1.072, 20.783], [9.997, 7.958, 18.747], [4.275, 8.011, 22.14], [1.965, 2.784, 21.012], [9.852, 0.572, 14.48], [2.788, 8.038, 20.726], [1.676, 9.734, 21.095], [10.019, 6.353, 13.875], [4.327, 0.825, 22.392], [0.536, 0.784, 18.335], [3.317, 3.889, 17.135], [9.697, 7.804, 22.296], [0.445, 6.214, 22.6], [5.049, 1.634, 16.87], [2.865, 4.576, 20.785], [4.105, 2.653, 19.164], [5.852, 1.515, 23.4], [4.298, 4.687, 18.733], [7.722, 1.318, 17.387], [8.722, 2.734, 23.1], [7.001, 6.103, 21.202], [7.525, 5.601, 17.583], [8.11, 0.644, 21.671], [1.578, 2.936, 18.954], [4.394, 4.712, 22.294], [7.442, 8.079, 15.478], [3.674, 9.784, 13.978], [5.395, 8.264, 20.425], [0.357, 7.916, 16.876], [3.551, 2.789, 22.463], [2.825, 8.331, 15.975], [6.892, 6.67, 19.184], [8.645, 6.378, 16.09], [5.623, 6.541, 22.576], [2.805, 0.92, 20.871], [1.758, 6.238, 21.031], [4.789, 3.581, 15.687], [8.417, 8.723, 17.271], [6.083, 4.067, 23.08], [9.738, 2.306, 18.795], [0.16, 6.17, 15.724], [1.365, 9.411, 18.954], [2.529, 7.989, 17.931], [6.912, 2.582, 22.161], [2.847, 2.548, 18.0], [5.784, 6.116, 13.638], [4.968, 5.15, 14.477], [8.423, 0.618, 13.035], [2.355, 1.12, 17.43], [9.795, 9.141, 16.343], [3.946, 0.024, 16.107], [1.184, 1.033, 13.974], [9.298, 5.998, 18.711], [2.914, 7.662, 13.787], [9.159, 9.121, 14.889], [8.242, 2.416, 18.549], [1.935, 5.931, 14.681], [2.026, 4.952, 13.419], [8.115, 10.116, 18.102], [4.08, 6.732, 18.356], [5.807, 4.424, 17.534], [8.386, 3.705, 17.376]]}, "run_times": ["melt and quench of 2 cells with the learned potential PET-MAD, 64 runs (162 atoms): 1,854 to 4,591 s each on 4 vCPUs (AMD EPYC, Intel Xeon).", "r²SCAN relaxation, 128 runs (162 atoms): 320 to 6,192 s each on 16 vCPUs (AMD EPYC, Intel Xeon).", "HSE06 single point, 4 runs (162 atoms): 455 to 1,738 s each on 16 vCPUs (AMD EPYC, Intel Xeon)."]}